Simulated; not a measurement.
{"formula": "Sr4GdBiO8", "space_group": "P2/m", "property": "Bader charges", "method": {"name": "r²SCAN, with Bader's analysis of the density", "program": "our DFT code", "known_error": "In our tests on over 100 crystals, our DFT code's and VASP's mean charges of an element differed by 0.01 e in the median, and by about 0.3 e at most, in perchlorates, where our DFT code's match a calculation with all the electrons."}, "notes": ["Sites are numbered by element in the order of the structure's list, and are given only where an element's atoms differ by 0.05 e or more.", "A Bader charge is not an oxidation state: in a salt it's usually smaller, and in an alloy it also counts how the atoms share the space.", "Our own script averages the atoms' charges, and gives any maximum of the density on a bond between two like atoms of a non-metal or metalloid to those atoms.", "The values leave out spin–orbit coupling.", "The remaining notes are on the crystal's structure and ground state.", "r²SCAN can choose the wrong magnetic order, or give one to a crystal that really has none."], "caution": "The crystal's structure or ground state is in some doubt; see the notes after the results.", "values": {"mean_charges_e": {"Sr": 1.57, "Gd": 2.08, "Bi": 2.45, "O": -1.35}, "charges_of_unlike_sites_e": {"O1": -1.46, "O2": -1.25, "O3": -1.46, "O4": -1.23}, "mean_basin_volumes_Å3": {"Sr": 17.0, "Gd": 14.6, "Bi": 14.1, "O": 15.9}}, "structure": {"cell": {"a": 6.194, "b": 3.524, "c": 10.252, "beta": 90.36}, "sites": [["Sr", "2m", 0.0643, 0, 0.311], ["Sr", "2m", 0.4242, 0, 0.8271], ["Gd", "1b", 0, 0.5, 0], ["Bi", "1h", 0.5, 0.5, 0.5], ["O", "2m", 0.2322, 0, 0.055], ["O", "2m", 0.2868, 0, 0.5443], ["O", "2n", 0.1437, 0.5, 0.795], ["O", "2n", 0.3696, 0.5, 0.3167]], "relaxed_in": "r²SCAN", "starting_structure": "a calculated one, made by putting other elements into a structure from the Materials Project or the Crystallography Open Database and relaxing it with the learned potential PET-OMat"}, "ground_state": {"method": "r²SCAN", "program": "our DFT code", "energy_above_hull_meV_per_atom": 47, "magnetic_order": "antiferromagnetic"}, "notes_on_the_results": {"notes": ["The remaining notes are on the crystal's structure and ground state.", "In r²SCAN, a gap as narrow as this crystal's is often half the real one, or less."]}, "run_times": {"this_property": ["Our DFT code, r²SCAN single point with Bader charges (28 atoms, 96 k-points, spin-polarised): 80 s on 16 vCPUs (Intel Xeon)."]}}